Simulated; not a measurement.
{"material": "amorphous Ge₁₁Si₅Te₆₈Se₁₆", "nominal_atomic_percent": {"Ge": 11.0, "Se": 16.0, "Si": 5.0, "Te": 68.0}, "how_its_cells_were_made": "A learned potential (a NEP) cooled 6 melts of about 100 atoms (starting temperature 1200 K) at 0.7 K/ps, under 0.3 GPa, and another, PET-MAD, annealed them. VASP, in r²SCAN+rVV10 without spin, then relaxed each glass's atoms and volume at 0 K. The melts were cooled under a load, which was chosen to bring six trial glasses near their measured densities. So fast a quench leaves more disorder than a real glass has, and the composition may really crystallise or unmix.", "cell": "Number 5 of 6. One cell's values scatter about the glass's.", "atoms_in_the_cell": {"Ge": 11, "Se": 16, "Si": 5, "Te": 68}, "structure": {"method": "A learned potential's quench, last relaxed in r²SCAN+rVV10 by our DFT code.", "cubic_cell_side_angstrom": 15.153, "positions_angstrom": {"Ge": [[1.99, 13.76, 5.62], [0.73, 8.77, 13.27], [6.53, 2.9, 10.71], [12.27, 5.2, 0.03], [12.96, 0.42, 7.29], [7.3, 9.8, 7.79], [5.43, 8.91, 10.73], [9.36, 0.1, 4.7], [12.62, 3.39, 12.26], [7.05, 11.64, 12.59], [11.51, 3.3, 9.31]], "Se": [[4.93, 11.05, 11.67], [1.74, 10.47, 9.13], [15.01, 7.71, 11.32], [9.64, 6.18, 4.95], [5.21, 8.86, 8.36], [6.1, 4.39, 8.91], [9.45, 3.47, 8.13], [11.57, 1.61, 11.02], [11.44, 3.16, 14.29], [4.22, 4.37, 5.85], [0.76, 10.99, 12.37], [7.33, 0.76, 9.92], [12.17, 4.96, 2.4], [3.64, 12.75, 7.06], [8.7, 3.96, 2.01], [2.37, 4.12, 9.21]], "Si": [[10.0, 5.68, 2.79], [4.2, 3.54, 7.96], [6.75, 4.67, 2.99], [0.02, 9.85, 10.5], [8.68, 1.32, 8.11]], "Te": [[8.36, 3.89, 12.27], [12.16, 9.89, 4.19], [2.72, 13.66, 13.66], [10.24, 13.03, 5.78], [9.99, 7.92, 1.63], [10.35, 0.25, 0.81], [13.52, 2.9, 7.74], [7.29, 12.32, 8.54], [6.5, 12.06, 4.6], [3.57, 7.15, 11.13], [12.05, 5.43, 10.72], [15.1, 3.23, 3.92], [7.76, 9.67, 14.24], [14.76, 5.49, 14.45], [2.24, 1.18, 5.97], [10.42, 11.25, 15.06], [0.51, 15.14, 1.59], [0.01, 3.15, 12.65], [4.22, 0.97, 7.96], [14.64, 10.98, 1.56], [3.06, 7.59, 13.79], [1.46, 5.39, 3.24], [4.71, 3.98, 14.24], [10.6, 14.79, 8.37], [2.7, 7.11, 6.71], [6.62, 10.73, 1.53], [7.28, 0.9, 6.05], [5.09, 2.74, 2.99], [4.32, 2.3, 12.03], [8.81, 0.22, 13.57], [1.28, 9.48, 6.79], [11.76, 10.58, 12.53], [11.81, 13.27, 12.01], [10.19, 11.64, 3.28], [7.95, 8.2, 11.4], [2.34, 14.67, 11.11], [13.02, 7.97, 7.68], [14.02, 2.18, 1.55], [9.0, 8.05, 8.67], [12.9, 10.44, 9.67], [12.58, 12.88, 0.9], [6.17, 2.08, 0.51], [13.17, 0.11, 4.7], [2.57, 12.86, 3.23], [7.84, 9.52, 5.28], [6.63, 5.88, 12.84], [6.51, 13.93, 13.81], [4.57, 7.73, 3.49], [14.8, 7.48, 3.7], [14.79, 12.65, 5.92], [13.25, 6.11, 5.53], [2.78, 0.68, 0.18], [6.03, 6.54, 1.43], [0.79, 5.25, 7.47], [11.13, 1.97, 4.46], [10.54, 6.94, 14.29], [14.29, 8.54, 0.19], [4.14, 10.77, 5.55], [4.9, 14.2, 3.17], [14.62, 13.93, 8.45], [2.63, 8.83, 1.94], [10.9, 9.55, 6.68], [8.35, 14.36, 2.4], [8.89, 11.85, 10.68], [14.88, 0.45, 11.14], [4.1, 10.97, 0.62], [7.03, 5.37, 5.39], [13.79, 14.19, 13.71]]}}, "density": {"method": "The volume that VASP's r²SCAN+rVV10 gave after the learned potential's quench.", "known_error": "It was about 4% under the measured density in 32 chalcogenide glasses and films.", "g_per_cm3": 5.19}, "thermal_conductivity": {"method": "Calculated by the harmonic theory of Allen and Feldman, in r²SCAN+rVV10 without spin, by our plane-wave PAW DFT code. That relaxed the cell's atoms again at its volume, to 0.003 eV/Å, and found its force constants by perturbation theory, at 300 eV and Γ. They were interpolated to 4×4×4 wavevectors. The long-ranged forces of the Born charges are left out in this cell, where the filled and empty levels at that k-point, which may be a defect's, lie within 0.5 eV, and the levels there are smeared by 0.05 eV. A mode's diffusivity sums its couplings to the others by the heat flux, and we gave that sum's delta function a Gaussian's standard deviation of 0.28 meV, which is four spacings of the lower half of the modes. The modes have Bose–Einstein statistics, and the structure is frozen at every temperature. Anharmonicity, the long free paths of sound waves, any electrons' heat and a film's interfaces are left out.", "known_error": "It usually reads low, and it failed its check on changes. For about 35 chalcogenide glasses and films at room temperature, it gave a median of about 0.75 of the measured value, and 0.6 to 1.15 for eight in ten. Most bulk selenides read about 0.7, as did Ge₂Sb₂Te₅, the best-measured film, while one laboratory's films and two Te-rich glasses mostly read high. It followed the changes among bulk Ge–Ga–Se glasses, but among like tellurides it did worse than assuming none. Other temperatures are unchecked, and many such glasses soften or crystallise below 600 K.", "cautions": ["Some of these results are doubtful; see the notes after them."], "at_300_k_w_per_m_k": 0.117, "along_x_y_and_z_at_300_k_w_per_m_k": [0.112, 0.11, 0.13], "by_temperature_w_per_m_k": {"100 K": 0.112, "150 K": 0.115, "200 K": 0.117, "250 K": 0.117, "300 K": 0.117, "400 K": 0.118, "500 K": 0.118, "600 K": 0.118}, "notes_on_the_results": {"cautions": ["In this cell, some interpolated modes away from Γ are imaginary, and are left out."]}}, "run_times": ["r²SCAN+rVV10 relaxation, perturbation theory and Allen–Feldman sums in our DFT code (100 atoms): 3,403 s on 16 vCPUs (AMD EPYC)."]}